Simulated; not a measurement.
{"formula": "LaYMg2", "space_group": "P4/mmm", "property": "relaxed structure and formation energy", "method": {"name": "r²SCAN", "program": "dft", "known_error": "On alloys and other crystals with few anions or none in our tests, it missed measured formation enthalpies by 0.05 eV per atom and volumes by 1.5% on average. Its competing phases and elements may have used any of our builds. Put on one zero, their energies agreed within 0.13 meV per atom in nine of ten, but about one magnetic run in fifty ended in another state."}, "notes": ["A learned potential took the relaxation's first steps, and DFT finished it. No distortion of lower symmetry was looked for, except any that an order of spins or orbitals brings, so the crystal may be unstable against one.", "The hull is built from a list of measured and predicted phases of these elements, in the same method. Most of those were relaxed by a learned potential and then loosely by DFT, which in a few left the potential's cell as it was.", "In our tests the cohesive energies of 22 transition metals missed by 0.4 eV per atom on average, and a compound carries its elements' errors in proportion.", "The states at the Fermi level are averaged over about 0.1 eV.", "The formation energy is relative to double hcp La, hcp Y (ferromagnetic in r²SCAN, unlike the real metal; the moments lower that metal by about 40 meV per Y atom) and hcp Mg."], "caution": "Some of these results are doubtful; see the notes after them.", "structure": {"cell": {"a": 5.507, "c": 3.882}, "sites": [["La", "1a", 0, 0, 0], ["Y", "1c", 0.5, 0.5, 0], ["Mg", "2e", 0, 0.5, 0.5]], "relaxed_in": "r²SCAN", "before_relaxation": {"source": "a calculated one from the Alexandria database", "space_group": "P4/mmm", "cell": {"a": 5.467, "c": 3.902}, "sites": [["La", "1a", 0, 0, 0], ["Y", "1c", 0.5, 0.5, 0], ["Mg", "2e", 0, 0.5, 0.5]]}}, "values": {"formation_energy_eV_per_atom": -0.104, "energy_above_hull_meV_per_atom": 14, "cohesive_energy_eV_per_atom": 2.97, "band_gap_eV": 0.0, "states_at_fermi_level_per_eV_per_atom": 0.87, "unenhanced_sommerfeld_coefficient_mJ_per_K2_per_mol_of_atoms": 2.06, "density_g_per_cm3": 3.9, "volume_Å3_per_atom": 29.44, "magnetic_order": "antiferromagnetic", "kind_of_order_is_decided_in_this_method": true, "net_moment_μB_per_formula_unit": 0.0, "dimensions_of_bonding": 3, "is_polar": false, "nearest_neighbours_Å": {"La–Mg": 3.37, "Y–Mg": 3.37}, "neighbours": {"La": "8 Mg at 3.37 Å, 2 La at 3.88 Å and 4 Y at 3.89 Å", "Y": "8 Mg at 3.37 Å, 2 Y at 3.88 Å and 4 La at 3.89 Å", "Mg": "4 La at 3.37 Å and 4 Y at 3.37 Å"}, "shortest_distances_of_other_pairs_Å": {"Mg–Mg": 3.88}, "lowest_mixture_of_other_formulas": [{"formula": "LaMg", "space_group": "Pm-3m", "share_of_atoms": 0.5, "formation_energy_eV_per_atom": -0.125, "structure_is_from": "the Materials Project"}, {"formula": "YMg", "space_group": "Pm-3m", "share_of_atoms": 0.5, "formation_energy_eV_per_atom": -0.112, "structure_is_from": "the Materials Project"}], "energy_above_that_mixture_meV_per_atom": 14}, "notes_on_the_results": {"notes": ["Another structure of this formula, one from the Materials Project in space group Fm-3m, lies 12 meV per atom below the crystal. That structure has a formation energy of −0.116 eV per atom and 29.4 Å³ per atom, and is listed with 4 atoms in its primitive cell. On its own mesh of k-points, that structure's gap is zero in r²SCAN.", "Only some starts reach its moments, and DFT often gives such a metal moments that the real one lacks, so this one's may not be real."]}, "run_times": {"relaxation_and_ground_state": ["The learned potential PET-MAD, first guess at the structure, which DFT may not use (4 atoms): 15 s on 4 vCPUs (AMD EPYC).", "r²SCAN single point, 12 runs: from 8 s (4 atoms, 300 k-points, light settings) to 45 s (8 atoms, 192 k-points, spin-polarised, light settings) on 4 vCPUs (Intel Xeon), summing to 3.9 min.", "r²SCAN single point (8 atoms, 900 k-points, spin-polarised): 27 s on 16 vCPUs (Intel Xeon).", "r²SCAN relaxation (4 atoms, 300 k-points, 5 steps): 16 s on 4 vCPUs (Intel Xeon).", "r²SCAN relaxation, 2 runs (4 atoms, 5 steps): 12 s (1,800 k-points) and 15 s (1,782 k-points) on 16 vCPUs (Intel Xeon).", "r²SCAN single point with band energies (8 atoms, 900 k-points, bands at 118 k-points, spin-polarised): 38 s on 16 vCPUs (Intel Xeon).", "Together these used 42 vCPU-minutes."]}}